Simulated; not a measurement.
{"formula": "Ti2AgZn3", "space_group": "P4/mmm", "property": "magnetic moments under pressure", "method": {"name": "r²SCAN, from cells of slightly less and more volume with the shape and atoms relaxed, at 0 K", "program": "dft", "known_error": "In our tests of r²SCAN on three strongly magnetic metals, the net moment's fall with pressure was within 12% of the measured one in two of them, but three times too small in YFe₂, and in 29 crystals whose d ln m/d ln V was 1 or more, another meta-GGA found no magnetic order in half, and typically differed by a factor of two in the rest."}, "notes": ["The remaining notes are on the crystal's structure and ground state.", "r²SCAN can give a metal moments that are too large, or that the real one lacks, and can choose the wrong order."], "caution": "The crystal's structure or ground state is in some doubt; see the notes after the results.", "values": {"log_moment_slope_with_log_volume": 0.95, "hydrostatic_bulk_modulus_GPa": 112}, "structure": {"cell": {"a": 2.823, "c": 11.633}, "sites": [["Ti", "2g", 0, 0, 0.3328], ["Ag", "1a", 0, 0, 0], ["Zn", "1d", 0.5, 0.5, 0.5], ["Zn", "2h", 0.5, 0.5, 0.1657]], "relaxed_in": "r²SCAN", "starting_structure": "a calculated one from the Alexandria database"}, "ground_state": {"method": "r²SCAN", "program": "dft", "energy_above_hull_meV_per_atom": 42, "magnetic_order": "antiferromagnetic", "kind_of_order_is_decided_in_this_method": false}, "notes_on_the_results": {"notes": ["With 2% less and more volume (steps of 0.02 in ln V), and the shape and atoms relaxed, in the same magnetic order, the pressure changes by +2.34 and −2.13 GPa, which is a bulk modulus of 112 GPa. Each 1% of volume changes a by 0.33% and c by 0.33%.", "The integral of the spin density's size, which is 0.34 μB per atom, changes by −1.86% when squeezed and by +1.93% when stretched, so d ln m/d ln V is 0.95.", "The remaining notes are on the crystal's structure and ground state.", "The magnetic order is undecided, since the lowest states are too close to rank with confidence."]}, "run_times": {"this_property": ["r²SCAN relaxation in a fixed cell, 5 runs (6 atoms, 972 k-points, spin-polarised): from 14 s (1 step) to 24 s (3 steps) on 16 vCPUs (AMD EPYC), summing to 96 s."]}}